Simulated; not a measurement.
{"formula": "Mg14AlSi", "space_group": "Amm2", "property": "optical response and colour of a metal", "method": {"name": "r²SCAN", "program": "dft", "known_error": "In our tests on 21 metals, its reflectance near 633 nm missed the measured one by 4 percentage points in the median, but by 19 to 28 in copper, TiN and AuAl₂, and in an earlier test by 38 in VN."}, "notes": ["The spectrum is that of independent particles, without local fields or spin–orbit coupling. The free electrons' damping isn't calculated, but taken as 0.1 eV. The transitions between bands are smeared by 0.1 eV, and their lifetimes, which would smooth peaks and dips, are left out.", "A reflectance is a flat surface's at normal incidence, and the colour is that of its mirror reflection in daylight. They and ε are means over polarisations. The film is free-standing and has that mean ε, and the sunlight is AM1.5G. The sphere is far smaller than the wavelength, and a value for a range is a mean over photon energy.", "The lowest plasmon is taken as the first energy at which ε₁ rises through zero with an ε₂ under 2, or under 5 if that zero is sharp. The strongest peak of energy loss can lie far higher. Over 8 eV ε₁ often grazes zero, so the plasmon can be many eV wide, and another zero could have counted. Its energy hasn't been tested against measurement."], "caution": "The crystal's structure or ground state is in some doubt; see the notes after the results.", "structure": {"cell": {"a": 10.076, "b": 6.305, "c": 10.762}, "sites": [["Mg", "2a", 0, 0, 0], ["Mg", "2a", 0, 0, 0.4993], ["Mg", "4c", 0.2514, 0, 0.6682], ["Mg", "4c", 0.2546, 0, 0.1679], ["Mg", "4d", 0, 0.2491, 0.2525], ["Mg", "4e", 0.5, 0.2493, 0.7459], ["Mg", "8f", 0.2645, 0.2481, 0.9215], ["Al", "2b", 0.5, 0, 0.5037], ["Si", "2b", 0.5, 0, 0.0058]], "relaxed_in": "r²SCAN", "starting_structure": "a calculated one from the Alexandria database"}, "values": {"unscreened_plasma_energy_of_free_electrons_eV": 5.14, "least_unscreened_plasma_energy_over_polarisations_eV": 4.8, "polarisation_of_plasmon_and_onset": "along a", "lowest_plasmon_eV": 11.74, "interband_onset_eV": null, "reflectance_percent": {"450 nm": 87, "550 nm": 87, "633 nm": 87, "650 nm": 87}, "permittivity_at_633_nm": {"ε1": -32, "ε2": 15}, "interband_ε2": {"0.5 eV": 210, "0.75 eV": 131, "1 eV": 82, "1.25 eV": 46, "1.5 eV": 28, "2 eV": 14, "3 eV": 4.0, "5 eV": 0.78}, "plasmonic_quality_−ε1/ε2_at_633_nm": 2.1, "colour_CIELAB": {"L*": 95, "a*": 0, "b*": 0, "C*": 0}, "sunlight_absorbed_by_an_opaque_piece_percent": 13, "daylight_through_a_10_nm_film_percent": 19, "width_of_hyperbolic_range_eV": 0.0, "absorption_of_a_small_sphere_in_water_um2_per_um3": {"400 to 700 nm": 5.6, "700 to 1350 nm": 1.3}, "mean_interband_ε2_from_800_to_2500_nm": 90}, "ground_state": {"method": "r²SCAN", "program": "dft", "energy_above_hull_meV_per_atom": 82, "magnetic_order": "none"}, "notes_on_the_results": {"notes": ["The free electrons' plasma energy is 5.14 eV (5.5 along a, 4.8 along b and 5.1 along c). The plasmon is given for light polarised along a, where the crystal conducts best. With the transitions between bands, the lowest plasmon lies at 11.74 eV, where that polarisation's ε₁ rises through zero and ε₂, with the free electrons' part, is 0.06.", "For light polarised along a, the ε₂ of the transitions between bands is already over 1 at 0.3 eV, the lowest energy that is looked at, so no onset is given. But it falls under 1 higher up. Counting only energies below 5 eV, it stays there longest from 4.72 eV, and that stretch lasts up to 19 eV, as far as is looked. A clear window, in which it stays under 1 just above the plasmon, is looked for only where the plasmon lies under 5 eV.", "The absorption of a small sphere of it in water has no strong, clear peak between 0.5 and 5 eV, but rises to 204 μm² per μm³ by 5 eV. The sphere's plasmon needs ε₁ near −3.5 and a small ε₂.", "The remaining notes are on the crystal's structure and ground state.", "Another structure of this formula, one from the Materials Project in space group P-6m2, lies 6 meV per atom below the crystal."]}, "run_times": {"this_property": ["r²SCAN single point with independent-particle optics (16 atoms, 180 k-points, 176 bands, k·p interpolation between the k-points): 7.1 min on 4 vCPUs (Intel Xeon)."]}}